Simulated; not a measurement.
{"formula": "AuSeO3", "space_group": "P-1", "property": "phonon spectrum", "method": {"name": "harmonic phonons by finite displacements in r²SCAN+rVV10", "program": "The DFT code for the forces and phonopy 4.13 for the interpolation, with our own scripts for the force constants and sums", "known_error": "In our tests of r²SCAN on insulators without moments, the highest optical frequency at Γ, without any longitudinal shift, was typically 1.3% from the measured one (91 crystals) and the entropy at 298 K 1.2% (62), with nine in ten within about 6 and 4%, but one soft polar mode was 30% too low."}, "notes": ["The force constants are from frozen waves at 8 distinct wavevectors, on a superlattice that is at least 8 Å across. One further wave was calculated apart, and the interpolation doesn't use it.", "The LO–TO splitting is from Born charges and ε∞ found by perturbation theory with r²SCAN.", "The optical frequencies at Γ are without the shift of the longitudinal modes.", "The sums over the modes are given whether or not the crystal survives to each temperature, and leave out anharmonicity and thermal expansion.", "An instability between the calculated wavevectors could be missed, as could a weak one to a uniform strain.", "The Debye temperature is that of a Debye spectrum with the same mean frequency, and can lie far from the usual one, which rests on the sound waves.", "The dispersion's lines are in the reciprocal axes of the conventional cell, and run from Γ up to the wave that doubles the primitive cell. A point with * is interpolated, which is least sure for the lowest branches, and can make a real mode imaginary. At ζ = 0 the longitudinal modes have their shift for that direction. On a superlattice under 10 Å across, a low mode with * can be off by half or more, as one was in our test of HfVGe. Here the interpolation may well make the lowest modes too soft.", "Wavevectors q are in the reciprocal axes of the conventional cell.", "The values leave out spin–orbit coupling.", "The remaining notes are on the crystal's structure and ground state.", "In our tests on compounds of Rh, Ir, Pd, Pt or Au with oxygen or a halogen, the gap in r²SCAN+rVV10 was typically 30 to 50% narrower than HSE06's, which may itself be too wide.", "With spin–orbit coupling a gap in r²SCAN+rVV10 is usually too narrow, so it needn't be nearer the real one than the gap without."], "caution": "Some of these results are doubtful; see the notes after them.", "structure": {"cell": {"a": 4.481, "b": 4.754, "c": 7.35, "alpha": 80.81, "beta": 79.92, "gamma": 87.64}, "sites": [["Au", "1a", 0, 0, 0], ["Au", "1b", 0, 0, 0.5], ["Se", "2i", 0.4573, 0.6063, 0.2477], ["O", "2i", 0.1781, 0.6284, 0.1081], ["O", "2i", 0.265, 0.663, 0.4571], ["O", "2i", 0.3893, 0.0554, 0.8208]], "relaxed_in": "r²SCAN+rVV10", "starting_structure": "a calculated one from the Alexandria database"}, "values": {"has_imaginary_modes": false, "highest_frequency_cm-1": 836, "optical_frequencies_at_gamma_cm-1": [45, 68, 90, 99, 137, 154, 165, 194, 211, 220, 254, 287, 288, 314, 326, 454, 470, 487, 502, 544, 576, 636, 688, 694, 745, 816, 827], "highest_longitudinal_frequency_at_gamma_cm-1": 836, "frequencies_at_zone_boundary_cm-1": {"q = (1/2, 0, 0)": [22, 57, 67, 80, 84, 89, 92, 108, 163, 169, 192, 208, 220, 246, 247, 321, 321, 342, 440, 455, 503, 520, 528, 586, 644, 704, 715, 744, 814, 828], "q = (0, 1/2, 1/2)": [30, 50, 50, 57, 64, 79, 121, 136, 139, 169, 189, 208, 236, 245, 286, 295, 317, 326, 449, 454, 489, 506, 572, 585, 643, 684, 706, 738, 811, 832], "q = (0, 1/2, 0)": [32, 46, 58, 63, 65, 83, 94, 125, 143, 180, 200, 214, 217, 263, 279, 298, 302, 335, 447, 454, 505, 522, 543, 596, 648, 681, 708, 738, 815, 829], "q = (0, 0, 1/2)": [32, 35, 44, 47, 54, 63, 114, 138, 153, 161, 194, 212, 230, 247, 289, 289, 322, 323, 454, 479, 489, 499, 548, 575, 645, 694, 741, 752, 824, 828], "q = (1/2, 1/2, 0)": [35, 53, 58, 62, 91, 98, 110, 112, 148, 173, 179, 206, 210, 255, 270, 301, 327, 344, 448, 472, 489, 510, 548, 585, 646, 698, 703, 746, 817, 821], "q = (1/2, 1/2, 1/2)": [42, 47, 59, 63, 63, 103, 107, 121, 151, 179, 183, 204, 217, 234, 270, 316, 331, 334, 448, 476, 488, 508, 549, 584, 650, 693, 728, 729, 819, 820], "q = (1/2, 0, 1/2)": [42, 59, 64, 74, 76, 91, 102, 129, 142, 175, 175, 204, 228, 245, 260, 319, 328, 335, 447, 453, 487, 504, 566, 574, 637, 717, 719, 732, 808, 832]}, "dispersion_cm-1": {"(ζ, 0, 0)": {"ζ = 0": [0, 0, 0, 46, 68, 90, 99, 137, 154, 165, 194, 212, 220, 264, 287, 288, 314, 337, 454, 470, 487, 502, 544, 580, 659, 694, 745, 747, 820, 827], "ζ = 1/4*": [33, 44, 49, 61, 75, 77, 99, 127, 155, 180, 184, 193, 238, 245, 270, 303, 325, 337, 457, 461, 476, 508, 559, 575, 653, 694, 727, 748, 821, 826], "ζ = 1/2": [22, 57, 67, 80, 84, 89, 92, 108, 163, 169, 192, 208, 220, 246, 247, 321, 321, 342, 440, 455, 503, 520, 528, 586, 644, 704, 715, 744, 814, 828]}, "(0, ζ, 0)": {"ζ = 0": [0, 0, 0, 48, 68, 90, 99, 137, 154, 165, 195, 212, 220, 256, 287, 288, 314, 326, 454, 470, 497, 503, 544, 592, 640, 694, 699, 745, 825, 827], "ζ = 1/4*": [23, 27, 35, 59, 73, 90, 92, 132, 144, 175, 198, 214, 218, 258, 283, 293, 308, 331, 453, 458, 503, 511, 544, 594, 644, 688, 703, 742, 819, 830], "ζ = 1/2": [32, 46, 58, 63, 65, 83, 94, 125, 143, 180, 200, 214, 217, 263, 279, 298, 302, 335, 447, 454, 505, 522, 543, 596, 648, 681, 708, 738, 815, 829]}, "(0, 0, ζ)": {"ζ = 0": [0, 0, 0, 50, 68, 90, 99, 137, 154, 166, 194, 211, 220, 254, 288, 292, 314, 328, 454, 470, 497, 503, 544, 576, 645, 694, 745, 749, 825, 827], "ζ = 1/4*": [18, 24, 28, 46, 64, 77, 108, 137, 155, 163, 194, 211, 225, 251, 288, 291, 317, 326, 454, 473, 495, 499, 546, 575, 645, 694, 743, 751, 824, 829], "ζ = 1/2": [32, 35, 44, 47, 54, 63, 114, 138, 153, 161, 194, 212, 230, 247, 289, 289, 322, 323, 454, 479, 489, 499, 548, 575, 645, 694, 741, 752, 824, 828]}}, "density_of_states": {"bin_width_cm-1": 50, "percent_of_modes": [7, 14, 7, 10, 7, 7, 9, 0, 1, 8, 5, 5, 2, 5, 6, 1, 7]}, "mean_frequency_cm-1": 350, "mean_frequency_by_element_cm-1": {"Au": 117, "Se": 252, "O": 460}, "debye_temperature_of_the_mean_frequency_K": 671, "widest_gap_cm-1": 95, "branch_groups": [{"branches": 18, "range_cm-1": [0, 344], "kinetic_energy_percent": {"O": 40, "Au": 32, "Se": 28}}, {"branches": 6, "range_cm-1": [439, 598], "kinetic_energy_percent": {"O": 89}}, {"branches": 4, "range_cm-1": [636, 764], "kinetic_energy_percent": {"O": 90}}, {"branches": 2, "range_cm-1": [806, 836], "kinetic_energy_percent": {"O": 89, "Se": 10}}], "zero_point_energy_meV_per_atom": 65.0, "vibrational_free_energy_meV_per_atom": {"50 K": 64, "100 K": 61, "200 K": 47, "298 K": 25, "600 K": -77, "1000 K": -268}, "vibrational_entropy_J_per_K_mol_atoms": {"50 K": 4.0, "100 K": 9.1, "200 K": 17.7, "298 K": 24.6, "600 K": 39.5, "1000 K": 51.6}, "isochoric_heat_capacity_J_per_K_mol_atoms": {"50 K": 5.3, "100 K": 9.7, "200 K": 15.5, "298 K": 19.0, "600 K": 23.0, "1000 K": 24.2}, "isochoric_specific_heat_at_298_K_J_per_g_K": 0.293, "mean_on_site_force_constant_N_per_m": {"Au": 331, "Se": 485, "O": 249}, "rms_displacement_along_one_axis_at_298_K_Å": null, "rms_displacement_along_one_axis_at_0_K_Å": null, "rms_displacement_by_axis_at_298_K_Å": null}, "ground_state": {"method": "r²SCAN+rVV10", "program": "dft", "energy_above_hull_meV_per_atom": 33, "magnetic_order": "none"}, "notes_on_the_results": {"notes": ["No mode is imaginary at the wavevectors that were calculated. Between them the interpolation dips to 27i cm⁻¹ in a few modes, which is probably its own error. Calculated directly at q = (1/6, −1/3, 0), where it gave 26i, the lowest mode is 27 cm⁻¹. At its other dips, calculated directly, the lowest mode is 24 cm⁻¹ at q = (1/4, −1/8, 3/8).", "The zone's boundary is listed only where a wave doubles the cell. The softest mode there has 82% of its kinetic energy on Au and 15% on O.", "The displacements are unsettled and may be far off, and the sums at 50 to 200 K are less sure than the rest, since they rest on the longest waves, which the interpolation makes too soft.", "The remaining notes are on the crystal's structure and ground state.", "The crystal's relaxation moved far from the starting structure.", "Learned potentials relaxed some other structures of this formula and put them higher, and DFT didn't calculate them, so one may still be lower."]}, "run_times": {"this_property": ["r²SCAN+rVV10 single point, 185 runs: from 8 s (10 atoms, 192 k-points) to 90 s (80 atoms, 24 k-points) on 16 vCPUs, summing to 80 min.", "r²SCAN DFPT permittivity and Born charges with their ground state (10 atoms, 168 k-points, further k-points of its own for the field's response): 26 s on 16 vCPUs (AMD EPYC).", "phonopy, phonon spectrum and thermal properties from given force constants (10 atoms): 7 s on 4 vCPUs (AMD EPYC).", "phonopy, phonon density of states from given force constants (10 atoms): 4 s on 4 vCPUs (AMD EPYC).", "phonopy, phonon dispersion from given force constants (10 atoms): 2 s on 4 vCPUs (AMD EPYC).", "Together these used 22 vCPU-hours."]}}